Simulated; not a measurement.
{"material": "amorphous Zr₅₉Y₂₁Ti₂₀ oxide", "nominal_atomic_percent": {"O": 65.46, "Ti": 6.91, "Y": 7.25, "Zr": 20.38}, "how_its_cells_were_made": "The learned potential PET-MAD-S 1.6 cooled 6 melts of about 101 atoms (starting temperature 3000 to 4300 K) at 75 to 190 K/ps, with its pressure corrected to DFT's, to 45% of their starting temperature, and then to 300 K in a few ps. VASP, in r²SCAN+rVV10 without spin, then relaxed each glass's atoms and volume at 0 K. Springs kept the hot anions from pairing. So fast a quench leaves more disorder than a real glass has, and the composition may really crystallise or unmix.", "cell": "Number 3 of 6. One cell's values scatter about the glass's.", "atoms_in_the_cell": {"O": 66, "Ti": 7, "Y": 8, "Zr": 20}, "structure": {"method": "A learned potential's quench, last relaxed in r²SCAN+rVV10 by our DFT code.", "cubic_cell_side_angstrom": 10.895, "positions_angstrom": {"O": [[5.27, 3.66, 3.5], [4.85, 9.25, 0.58], [1.02, 6.06, 10.89], [9.33, 7.43, 3.07], [0.88, 5.96, 8.19], [8.58, 5.14, 7.69], [9.07, 7.64, 5.85], [7.07, 7.46, 0.82], [3.86, 7.25, 9.15], [2.05, 0.79, 10.39], [1.39, 1.67, 3.63], [4.97, 8.89, 7.32], [2.7, 8.46, 6.32], [2.27, 2.83, 8.52], [7.99, 1.5, 0.98], [10.3, 3.52, 9.03], [9.08, 10.59, 4.54], [2.59, 10.33, 4.54], [3.9, 8.68, 3.11], [6.45, 6.47, 6.23], [9.91, 2.59, 2.16], [8.18, 1.74, 9.06], [7.85, 4.96, 2.73], [2.31, 10.28, 1.77], [10.32, 0.92, 10.42], [9.85, 7.58, 8.5], [8.87, 4.92, 5.12], [3.37, 6.44, 4.62], [7.26, 8.46, 4.42], [9.19, 6.09, 0.37], [2.85, 5.0, 6.78], [4.99, 2.48, 8.72], [10.47, 10.69, 2.05], [8.33, 9.75, 10.15], [4.38, 2.98, 6.07], [7.55, 2.35, 3.51], [9.88, 2.43, 4.75], [3.84, 6.65, 1.24], [7.88, 10.59, 7.45], [0.28, 9.15, 4.72], [3.0, 10.39, 8.34], [3.27, 4.43, 10.13], [1.54, 7.68, 2.37], [7.23, 7.61, 8.49], [5.44, 0.46, 6.27], [7.21, 2.5, 6.44], [10.54, 8.37, 0.26], [5.11, 5.12, 8.07], [0.62, 3.4, 0.36], [5.35, 1.67, 0.84], [2.89, 2.46, 1.75], [5.63, 10.75, 9.26], [2.39, 8.91, 10.62], [7.39, 10.22, 2.26], [10.49, 1.08, 7.33], [0.29, 4.34, 6.2], [2.12, 0.89, 6.52], [2.32, 4.44, 3.57], [7.83, 3.84, 0.4], [5.51, 4.75, 1.18], [4.94, 0.86, 3.67], [5.84, 6.48, 3.41], [6.69, 5.63, 9.94], [0.36, 10.0, 9.02], [0.82, 6.67, 5.33], [10.68, 4.89, 2.85]], "Ti": [[6.94, 5.84, 8.06], [9.24, 3.75, 3.65], [3.92, 3.62, 7.63], [9.43, 8.76, 4.36], [7.47, 5.63, 0.96], [3.13, 8.46, 1.44], [1.74, 5.08, 5.3]], "Y": [[1.0, 7.77, 9.37], [0.36, 0.51, 5.15], [7.03, 8.84, 6.61], [9.34, 3.06, 6.93], [6.05, 8.55, 2.54], [4.16, 6.81, 6.76], [3.61, 2.26, 10.56], [6.66, 10.84, 0.29]], "Zr": [[9.35, 0.0, 8.77], [6.47, 1.26, 7.93], [1.08, 3.23, 2.36], [3.6, 10.36, 6.36], [8.83, 0.68, 2.72], [7.61, 6.38, 4.42], [5.84, 2.16, 4.89], [3.09, 0.77, 2.95], [4.65, 5.79, 10.36], [8.63, 7.79, 10.12], [10.81, 6.67, 1.62], [1.44, 0.89, 8.41], [6.53, 2.96, 1.77], [4.24, 9.26, 9.41], [0.69, 10.35, 0.4], [4.24, 5.34, 2.98], [2.13, 8.24, 4.39], [9.5, 2.72, 10.82], [10.23, 6.2, 6.84], [1.14, 4.45, 9.54]]}}, "density": {"method": "The volume that VASP's r²SCAN+rVV10 gave after the learned potential's quench.", "known_error": "It was 4% from the measured density (root mean square) in 45 oxide glasses and dense films.", "g_per_cm3": 5.04}, "thermal_conductivity": {"method": "Calculated by the harmonic theory of Allen and Feldman, in r²SCAN+rVV10 without spin, by our plane-wave PAW DFT code. That relaxed the cell's atoms again at its volume, to 0.003 eV/Å, and found its force constants by perturbation theory, at 500 eV and Γ. They were interpolated to 4×4×4 wavevectors, with the long-ranged forces of the Born charges. A mode's diffusivity sums its couplings to the others by the heat flux, and we gave that sum's delta function a Gaussian's standard deviation of 1.1 meV, which is four spacings of the lower half of the modes. The modes have Bose–Einstein statistics, and the structure is frozen at every temperature. Anharmonicity, the long free paths of sound waves, any electrons' heat and a film's interfaces are left out.", "known_error": "It usually reads low, and it failed its check on films. For about 55 bulk oxide glasses at room temperature, it gave a median 0.8 of the measured value, and 0.65 to 1.1 for eight in ten. About a quarter of those were measured as diffusivities, which we multiplied by our own heat capacities. For 19 oxide and nitride films the median was 0.8 too, but that range was 0.5 to 1.6, and it predicted the changes between one laboratory's films no better than assuming none. In–Zn and In–Ga–Zn oxides read 0.45 to 0.75, and no oxide of Hf or Zr could be checked. Other temperatures are nearly unchecked, and the cold values can be much lower still, as Si₃N₄'s was at 100 K.", "at_300_k_w_per_m_k": 1.03, "along_x_y_and_z_at_300_k_w_per_m_k": [1.03, 1.02, 1.04], "by_temperature_w_per_m_k": {"100 K": 0.501, "150 K": 0.711, "200 K": 0.857, "250 K": 0.959, "300 K": 1.03, "400 K": 1.12, "500 K": 1.16, "600 K": 1.19}}, "dielectric_response": {"method": "Perturbation theory in r²SCAN+rVV10 by our DFT code, on a shifted 2×2×2 mesh, with the ions' part from the harmonic modes at Γ. One soft mode can dominate that part in a cell.", "known_error": "These weren't themselves checked against measurements. In 356 oxide cells both constants were a median 2% above those of a method in VASP, whose static constant erred by about 25% against measured oxides. That one was 1.6 to 1.8 times too high for five of nine films with much La or Zr, and only 0.4 to 0.6 of the four highest measured constants, those of Nb₂O₅, SrTa₂O₆, LaLuO₃ and a bismuth borate.", "electronic_dielectric_constant": 4.6, "static_dielectric_constant": 23.0, "mean_born_charges_e": {"O": -2.57, "Ti": 4.91, "Y": 3.97, "Zr": 5.16}}, "notes_on_the_results": {"remarks": ["1 of the 6 melts showed Bragg peaks at first, and ended amorphous only when cooled again, faster."]}, "run_times": ["r²SCAN+rVV10 relaxation, perturbation theory with a field and Allen–Feldman sums in our DFT code (101 atoms): 583 s on 16 vCPUs (AMD EPYC)."]}